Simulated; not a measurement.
{"formula": "Mg3TeSe2", "space_group": "Cc", "property": "lattice thermal conductivity", "of": {"temperature_K": 600}, "method": {"name": "the phonons' Boltzmann equation with three-phonon, four-phonon and isotope scattering, and wave-like tunnelling between branches, on forces from r²SCAN+rVV10", "program": "The DFT code, phono3py 4.13 and FourPhonon 1.3, with our own scripts for the force constants", "known_error": "In our tests near 300 K, some in PBEsol, crystals that were too anharmonic for this method or had imaginary modes came out at 0.3 to 4 times the measured value."}, "notes": ["Te and Se are ordered here on sites with like surroundings, over which a real sample may mix them at random. The conductivity is the ordered model's. Scattering by disorder is left out, so the disordered alloy's may be several times lower, above all where it mixes unlike masses.", "An element's sites are numbered in the order in which the structure lists them.", "Wavevectors q are in the reciprocal axes of the conventional cell. After ≡ comes the shortest equivalent one.", "The values leave out spin–orbit coupling.", "The remaining notes are on the crystal's structure and ground state.", "The gap in r²SCAN+rVV10 is typically 20 to 30% too narrow, by our tests.", "With spin–orbit coupling a gap in r²SCAN+rVV10 is usually too narrow, so it needn't be nearer the real one than the gap without."], "caution": "Some of these results are doubtful; see the notes after them.", "structure": {"cell": {"a": 7.461, "b": 12.939, "c": 7.452, "beta": 109.3}, "sites": [["Mg", "4a", 0, 0.0824, 0], ["Mg", "4a", 0.0262, 0.239, 0.5018], ["Mg", "4a", 0.031, 0.4057, 0.0222], ["Te", "4a", 0.3934, 0.086, 0.1308], ["Se", "4a", 0.3928, 0.2544, 0.6339], ["Se", "4a", 0.3947, 0.4175, 0.1332]], "relaxed_in": "r²SCAN+rVV10", "starting_structure": "a calculated one from the Alexandria database"}, "values": {"conductivity_W_per_m_K": null}, "ground_state": {"method": "r²SCAN+rVV10", "program": "dft", "energy_above_hull_meV_per_atom": 27, "magnetic_order": "none"}, "notes_on_the_results": {"notes": ["The conductivity isn't settled, since in displacements as large as thermal motion's at 600 K the cubic forces are 31.3% of the harmonic ones, and we trust force constants of the lattice at rest only up to 30%. Its phonons' widths are on average 2.0% of their frequencies. The fitted force constants give no imaginary phonon.", "The solution itself came to 4.26 W/(m K), as a mean over directions. That and the figures below may be far off, and count as no values. In our tests, crystals that were too anharmonic mostly came out at 0.4 to 0.9 times their measured conductivities, but CuI at 4 times. The force constants were fitted to the forces in 142 randomly displaced supercells, with Born charges found by perturbation theory with r²SCAN.", "By direction, the solution came to 4.41 W/(m K) along a, 3.87 along b and 4.55 along c.", "The heat capacity is 1.43 MJ/(m³ K). In displacements as large as classical thermal motion's, the cubic forces are 31% of the harmonic ones. The strongest bonds set that figure, which says little of a loosely held atom. Over all the modes, most of which carry little heat, the phonons' widths are on average 2.0% of their frequencies, and would be 0.9% without four-phonon scattering. Four-phonon collisions make 24% of the scattering of those that carry the heat.", "Half of the heat is carried by phonons below 37 cm⁻¹, and nine tenths below 92, in a spectrum that reaches 327 and whose widest gap runs from 160 to 241. Half is carried by free paths of over 47 nm, in modes that hold 1.2% of the heat capacity. Half is carried by phonons that are faster than 2.2 km/s, and half by those that live longer than 21 ps. These medians follow whichever modes still carry the heat, so more scattering can raise them.", "By frequency, in steps of 20 cm⁻¹ from zero, the shares of the heat are 14, 40, 20, 9, 9 and 4%, with 4% above 120. By branch, counted from the lowest at each wavevector, the first 6 carry 22, 27, 21, 3, 3 and 2%, and the other 30 together 22%.", "These are the 8 modes with the largest shares of the heat on this mesh of 810 wavevectors, each with its number of equivalent wavevectors, its frequency, speed and lifetime, and their joint share: branch 3 at q = (1/9, 0, 0), ×2, 25 cm⁻¹, 4.8 km/s, 76 ps, 2.3%; branch 3 at q = (0, 1/5, 0), ×2, 23 cm⁻¹, 4.4 km/s, 83 ps, 2.2%; branch 3 at q = (0, 0, 1/9), ×2, 26 cm⁻¹, 4.7 km/s, 71 ps, 2.1%; branch 3 at q = (0, 1/5, 1/9), ×4, 32 cm⁻¹, 4.2 km/s, 51 ps, 2.1%; branch 3 at q = (1/9, 1/5, 0), ×4, 32 cm⁻¹, 4.3 km/s, 45 ps, 1.9%; branch 2 at q = (0, 1/5, 0), ×2, 14 cm⁻¹, 2.7 km/s, 170 ps, 1.7%; branch 2 at q = (1/9, 1/5, 0), ×4, 19 cm⁻¹, 2.7 km/s, 91 ps, 1.6%; branch 2 at q = (0, 1/5, 1/9), ×4, 19 cm⁻¹, 2.8 km/s, 85 ps, 1.6%. The modes nearest Γ also stand for the longer waves that the mesh misses, so their shares, and those of the lowest frequencies, depend on the mesh. The four-phonon rates are sampled at random, so the lifetime and share of a mode that is scattered mostly that way can be far off.", "It would be 36% higher without four-phonon scattering, 2% higher with one isotope of each element, and 1% lower by relaxation times, which treat every collision as resisting the flow. Tunnelling between modes gives 4% of it, or 0.17 W/(m K), which is left out of the shares of the heat above. Our own correction for the longest sound waves, which phono3py's mesh samples poorly, gives 11% of the conductivity. In grains of 100 nm, whose walls scatter every phonon, it is 2.68 W/(m K), or 63% as much. Of the heat in those grains, tunnelling aside, half is carried below 49 cm⁻¹ and nine tenths below 105, and the lowest three branches carry 55%. With the bulk crystal's tunnelling, the conductivity within such a grain is 2.76 W/(m K) along a, 2.42 along b and 2.87 along c. Tunnelling isn't calculated again for the mean values without four-phonon scattering, with one isotope of each element and in grains, but is held at 0.17 W/(m K).", "By the fitted force constants, the lowest optical mode at Γ is 48 cm⁻¹, moving the atoms mostly along a, with 51% of its kinetic energy on Te, 31% on Se (18% on Se1 and 13% on Se2) and 19% on Mg; and the lowest mode of the waves that double the cell, at the zone-boundary point q = (1, 0, 0) ≡ (0, 1, 0), is 37 cm⁻¹, with 62% of its kinetic energy on Te, 21% on Se (19% on Se2) and 17% on Mg (10% on Mg3). Under 40 cm⁻¹ the fit can be off by tens of cm⁻¹, and can hide a weak instability.", "A separate calculation of its harmonic spectrum, by frozen waves, found no imaginary mode at its own wavevectors."]}, "run_times": {"this_property": ["Drawing of randomly displaced supercells: 1 s on 4 vCPUs (Intel Xeon).", "r²SCAN+rVV10 single point, 146 runs: from 7 s (36 atoms, 6 k-points) to 45 s (60 atoms, 12 k-points) on 16 vCPUs (AMD EPYC), summing to 44 min.", "r²SCAN DFPT permittivity and Born charges with their ground state (12 atoms, 60 k-points, further k-points of its own for the field's response): 62 s on 16 vCPUs (AMD EPYC).", "phono3py and FourPhonon, phonon Boltzmann transport with three-phonon scattering and randomly sampled four-phonon processes, after a fit of force constants to given forces (12 atoms, 810 three-phonon q-points): 7.7 min on 16 vCPUs (Intel Xeon).", "Together these used 14 vCPU-hours."]}}